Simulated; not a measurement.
{"formula": "C16H16CuN2O10", "space_group": "P-1", "property": "refractive index and optical absorption", "method": {"name": "r²SCAN+rVV10 by independent particles, moved to HSE06's gap, without excitons, local fields, phonons or spin–orbit coupling", "program": "dft", "known_error": "We have no test on magnets, and in our tests on 54 other crystals with direct gaps over 1.2 eV, it missed the refractive index measured below the gap by 3% on average."}, "notes": ["The onsets share the error of HSE06's gap. In our tests on nine magnetic oxides of copper, HSE06's gap was always wider than the measured one, by 1.4 eV on average.", "Coordinates of k are in the reciprocal axes of the conventional cell.", "The remaining notes are on the crystal's structure and ground state.", "Without a U, the gap in r²SCAN+rVV10 of a compound with moments on an open d shell can be several times too narrow.", "r²SCAN+rVV10 can choose the wrong magnetic order, or give one to a crystal that really has none."], "caution": "Some of these results are doubtful; see the notes after them.", "structure": {"cell": {"a": 5.086, "b": 7.134, "c": 11.856, "alpha": 94.19, "beta": 92.04, "gamma": 100.44}, "sites": [["N", "2i", 0.0349, 0.723, 0.5391], ["H", "2i", 0.0084, 0.5398, 0.9063], ["H", "2i", 0.2491, 0.6988, 0.8375], ["H", "2i", 0.3507, 0.5217, 0.919], ["H", "2i", 0.3262, 0.9683, 0.416], ["H", "2i", 0.427, 0.7953, 0.033], ["H", "2i", 0.4217, 0.4227, 0.5807], ["H", "2i", 0.431, 0.157, 0.273], ["H", "2i", 0.4557, 0.6523, 0.2266], ["Cu", "1a", 0, 0, 0], ["C", "2i", 0.0375, 0.2329, 0.5725], ["C", "2i", 0.0722, 0.9425, 0.2648], ["C", "2i", 0.1379, 0.8981, 0.3737], ["C", "2i", 0.1774, 0.1496, 0.7924], ["C", "2i", 0.212, 0.6213, 0.9134], ["C", "2i", 0.2595, 0.0863, 0.217], ["C", "2i", 0.2864, 0.3214, 0.6248], ["C", "2i", 0.3541, 0.2801, 0.7317], ["O", "2i", 0.134, 0.3786, 0.4087], ["O", "2i", 0.2373, 0.7485, 0.0134], ["O", "2i", 0.246, 0.1168, 0.8932], ["O", "2i", 0.263, 0.7896, 0.5795], ["O", "2i", 0.2464, 0.1388, 0.1197]], "relaxed_in": "r²SCAN+rVV10", "starting_structure": "a measured one from the Crystallography Open Database"}, "values": {"refractive_index_at_long_wavelengths": 1.83, "electronic_permittivity": 3.36, "refractive_index_at_589_nm": 1.92, "refractive_index_at_589_nm_by_polarisation": {"at 34° from b": 1.49, "at 36° from a": 1.9, "at 20° from c": 2.28}, "birefringence_at_long_wavelengths": 0.651, "birefringence_at_589_nm": 0.79, "abbe_number": 12, "onset_of_direct_absorption_at_1_per_μm_eV": 3.08, "onset_above_band_gap_eV": 0.32, "onset_of_direct_absorption_at_10_per_μm_eV": 3.69, "direct_absorption_at_589_nm_per_μm": 0, "efficiency_of_an_ideal_solar_cell_0.5_μm_thick_by_direct_absorption_percent": 2.8}, "ground_state": {"method": "r²SCAN+rVV10", "program": "dft", "energy_above_hull_meV_per_atom": 378, "magnetic_order": "ferromagnetic", "kind_of_order_is_decided_in_this_method": false}, "notes_on_the_results": {"notes": ["Every transition is moved up by 1.50 eV, which makes the least direct gap 2.95 eV, as in HSE06. The band gap in HSE06 is 2.77 eV, and without a phonon or the flip of a spin nothing is absorbed between the two.", "The transition across r²SCAN+rVV10's least direct gap, at the zone-boundary point k = (0, 0, 0.5), is forbidden or nearly so: its Kane energy 2|p|²/m is under 0.01 eV. The first transition at that point whose mean Kane energy is 1 eV or more lies 1.24 eV higher.", "Some polarisation reaches 1 per μm at 2.98 eV, and each has done so by 3.56 eV. But they don't all reach it at once until 3.87 eV.", "Up to 10 eV, the mean ε₂, smoothed by 0.1 eV, has 6 peaks, of which the lowest in energy and the most prominent are 5.5 at 4.1 eV, 2.6 at 4.7 eV, 3.7 at 6.0 eV and 1.2 at 7.4 eV.", "Sunlight (AM1.5G) offers 3.4 mA/cm² above the band gap of 2.77 eV, of which a film 500 nm thick on a mirror, with no reflection at its front, absorbs 1.3 by direct transitions. With only the radiative loss of a perfect absorber with that gap, a film's efficiency would be 2.8%. That is as uncertain as the absorption near the edge.", "The shift exceeds the gap that it corrects, so the strength of the absorption near the edge is uncertain. Where that absorption is strong, the index is uncertain too, even at long wavelengths. In a magnet one shift for all transitions is crude, and those within an ion's own shell, which colour many such crystals, are missing. Local fields, which are strong in a molecule or a molecular ion, would lower the index most along its bonds, and can halve the birefringence, though they hardly changed a carbonate's.", "The remaining notes are on the crystal's structure and ground state.", "Its volume ends 8% smaller than in the measured structure from which it began. The calculation leaves out thermal and zero-point expansion.", "The magnetic order is undecided, since the lowest states are too close to rank with confidence."]}, "run_times": {"this_property": ["HSE06 single point with band energies (45 atoms, 18 k-points, bands at 6 k-points, spin-polarised): 48 s on 16 vCPUs (AMD EPYC).", "r²SCAN+rVV10 single point with independent-particle optics (45 atoms, 120 k-points, 60-point k-mesh for the optics, 190 bands, k·p interpolation between the k-points, spin-polarised): 77 s on 16 vCPUs (AMD EPYC).", "r²SCAN+rVV10 single point with independent-particle optics (45 atoms, 120 k-points, 1 k-point for the optics, 54 empty bands, spin-polarised): 1.7 min on 16 vCPUs (AMD EPYC).", "Together these used 60 vCPU-minutes."]}}